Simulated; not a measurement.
{"formula": "Ti3FeNi12", "space_group": "P4/mmm", "property": "altermagnetism and spin splitting", "method": {"name": "r²SCAN", "program": "dft", "known_error": "Its classing of a given order agreed with a second analysis for all 137 antiferromagnets in our tests, so it is as sure as the calculated order and structure."}, "notes": ["These values belong to the calculated collinear order, which may well not be the real one, and another order would have others.", "The remaining notes are on the crystal's structure and ground state.", "r²SCAN puts the magnetic metals Cr, Fe and Co too low in energy beside many of their compounds, so one that has been made can seem unstable, most of all where that element is among its competing phases.", "r²SCAN can give a metal moments that are too large, or that the real one lacks, and can choose the wrong order."], "caution": "The crystal's structure or ground state is in some doubt; see the notes after the results.", "structure": {"cell": {"a": 3.559, "c": 14.219}, "sites": [["Ti", "1a", 0, 0, 0], ["Ti", "2g", 0, 0, 0.2533], ["Fe", "1b", 0, 0, 0.5], ["Ni", "1c", 0.5, 0.5, 0], ["Ni", "1d", 0.5, 0.5, 0.5], ["Ni", "2h", 0.5, 0.5, 0.2511], ["Ni", "4i", 0, 0.5, 0.1256], ["Ni", "4i", 0, 0.5, 0.3782]], "relaxed_in": "r²SCAN", "starting_structure": "a calculated one from the Alexandria database"}, "values": {"is_altermagnet": false, "largest_spin_moment_within_a_sphere_μB": 3.31}, "ground_state": {"method": "r²SCAN", "program": "dft", "energy_above_hull_meV_per_atom": 19, "magnetic_order": "antiferromagnetic", "kind_of_order_is_decided_in_this_method": false}, "notes_on_the_results": {"notes": ["In the calculated order, spins are parallel out to 13.55 Å, and opposed in all of the Fe–Fe pairs at 14.22 Å and in all of the Ni2–Ni2 pairs at 14.22 Å. That leaves out the Ni atoms with smaller moments. An element's sites are numbered as they come in the structure. The real crystal's pattern can be another.", "It isn't an altermagnet, since a translation takes one spin's atoms to the other's, which makes the two spins' bands the same at every k-point. None of the orders that were searched is one.", "The remaining notes are on the crystal's structure and ground state.", "The magnetic order is undecided, since the lowest states are too close to rank with confidence."]}}